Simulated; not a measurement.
{"formula": "MnHfSb2O8", "space_group": "Cmmm", "property": "infrared spectrum", "method": {"name": "r²SCAN+U (U = 1.7 eV on Mn), from the harmonic vibrations at Γ and the Born charges, with those charges from Berry phases, and with the electronic permittivity in HSE06", "program": "dft", "known_error": "In our tests of r²SCAN on 200 measured infrared and Raman lines of 41 crystals, half of the frequencies were within 1.6% and nine in ten within 7%, soft ones worst, but no intensity was compared with a measurement; none of those tests was on a magnet."}, "notes": ["In our tests HSE06's electronic permittivity was 5% below the measured one in MnO, and 7 to 25% below PBEsol+U's in four oxides.", "By symmetry, the optical modes are 5Ag + 3B1g + 3B2g + 4B3g, seen in Raman spectra alone; 6B1u + 5B2u + 6B3u, seen in infrared spectra alone; and Au, seen in neither.", "Only a few kinds of bond are examined in naming a mode's motion, so it may also stretch others.", "The magnetic order has less symmetry than the atoms, and the modes are averaged over its domains, so any splitting that it causes is left out.", "The lines are at their harmonic, transverse frequencies. Stability away from Γ wasn't calculated. Intensities are areas, averaged over directions and for a mole of the formula as it's written. A relative one has the largest as 100, and is null where symmetry forbids the line. Brackets give the direction of the field that is absorbed. Only the main shares of the kinetic energy are given.", "The values leave out spin–orbit coupling.", "The remaining notes are on the crystal's structure and ground state.", "In our tests on oxides of divalent Mn or Ni, the gap in r²SCAN with a U was mostly too narrow, by up to 1.8 eV.", "r²SCAN+U can choose the wrong magnetic order, or give one to a crystal that really has none."], "caution": "Some of these results are doubtful; see the notes after them.", "structure": {"cell": {"a": 6.668, "b": 6.902, "c": 6.286}, "sites": [["Mn", "2a", 0, 0, 0], ["Hf", "2d", 0, 0, 0.5], ["Sb", "4l", 0, 0.5, 0.2463], ["O", "4i", 0, 0.3145, 0], ["O", "4j", 0, 0.3108, 0.5], ["O", "8o", 0.2084, 0, 0.261]], "relaxed_in": "r²SCAN+U (U = 1.7 eV on Mn)", "starting_structure": "a calculated one from the Alexandria database"}, "values": {"infrared_active_lines": 17, "strongest_line_cm-1": 364, "its_intensity_km_per_mol": 2883, "total_intensity_km_per_mol": 10421, "highest_polar_longitudinal_frequency_cm-1": 826, "lines": [{"frequency_cm-1": 123, "symmetry": "B1g", "relative_intensity": null, "raman_active": true, "kinetic_energy": "O 100%"}, {"frequency_cm-1": 125, "symmetry": "B3u (∥ a)", "relative_intensity": 0, "raman_active": false, "kinetic_energy": "Mn 56%, Hf 36%"}, {"frequency_cm-1": 140, "symmetry": "B1u (∥ c)", "relative_intensity": 0, "raman_active": false, "kinetic_energy": "Sb 45%, Hf 38%"}, {"frequency_cm-1": 143, "symmetry": "B2u (∥ b)", "relative_intensity": 3, "raman_active": false, "kinetic_energy": "Hf 59%, Mn 30%"}, {"frequency_cm-1": 145, "symmetry": "B3g", "relative_intensity": null, "raman_active": true, "kinetic_energy": "Sb 96%"}, {"frequency_cm-1": 203, "symmetry": "B2u (∥ b)", "relative_intensity": 26, "raman_active": false, "kinetic_energy": "Mn 53%, O 35%"}, {"frequency_cm-1": 206, "symmetry": "B2g", "relative_intensity": null, "raman_active": true, "kinetic_energy": "Sb 86%"}, {"frequency_cm-1": 226, "symmetry": "B3u (∥ a)", "relative_intensity": 24, "raman_active": false, "kinetic_energy": "O 40%, Hf 27%, Mn 25%"}, {"frequency_cm-1": 259, "symmetry": "B3g", "relative_intensity": null, "raman_active": true, "kinetic_energy": "O 99%"}, {"frequency_cm-1": 263, "symmetry": "B1u (∥ c)", "relative_intensity": 0, "raman_active": false, "kinetic_energy": "Mn 71%, Hf 25%"}, {"frequency_cm-1": 274, "symmetry": "Au", "relative_intensity": null, "raman_active": false, "kinetic_energy": "O 100%"}, {"frequency_cm-1": 276, "symmetry": "B2u (∥ b)", "relative_intensity": 8, "raman_active": false, "kinetic_energy": "O 51%, Sb 37%"}, {"frequency_cm-1": 281, "symmetry": "B3u (∥ a)", "relative_intensity": 0, "raman_active": false, "kinetic_energy": "O 93%"}, {"frequency_cm-1": 302, "symmetry": "B1g", "relative_intensity": null, "raman_active": true, "kinetic_energy": "O 100%"}, {"frequency_cm-1": 326, "symmetry": "Ag", "relative_intensity": null, "raman_active": true, "kinetic_energy": "Sb 92%"}, {"frequency_cm-1": 354, "symmetry": "B3u (∥ a)", "relative_intensity": 22, "raman_active": false, "kinetic_energy": "O 53%, Sb 39%"}, {"frequency_cm-1": 364, "symmetry": "B1u (∥ c)", "relative_intensity": 100, "raman_active": false, "kinetic_energy": "O 80%"}, {"frequency_cm-1": 404, "symmetry": "B1g", "relative_intensity": null, "raman_active": true, "kinetic_energy": "O 100%"}, {"frequency_cm-1": 407, "symmetry": "B2g", "relative_intensity": null, "raman_active": true, "kinetic_energy": "O 92%"}, {"frequency_cm-1": 445, "symmetry": "B3g", "relative_intensity": null, "raman_active": true, "kinetic_energy": "O 100%", "motion": "stretches Sb–O"}, {"frequency_cm-1": 467, "symmetry": "B3u (∥ a)", "relative_intensity": 0, "raman_active": false, "kinetic_energy": "O 94%"}, {"frequency_cm-1": 484, "symmetry": "B1u (∥ c)", "relative_intensity": 14, "raman_active": false, "kinetic_energy": "O 93%", "motion": "stretches Sb–O"}, {"frequency_cm-1": 492, "symmetry": "B2u (∥ b)", "relative_intensity": 18, "raman_active": false, "kinetic_energy": "O 99%", "motion": "stretches Hf–O and Sb–O"}, {"frequency_cm-1": 525, "symmetry": "B3g", "relative_intensity": null, "raman_active": true, "kinetic_energy": "O 97%", "motion": "stretches Sb–O"}, {"frequency_cm-1": 529, "symmetry": "Ag", "relative_intensity": null, "raman_active": true, "kinetic_energy": "O 95%"}, {"frequency_cm-1": 550, "symmetry": "B2u (∥ b)", "relative_intensity": 36, "raman_active": false, "kinetic_energy": "O 87%", "motion": "stretches Sb–O"}, {"frequency_cm-1": 559, "symmetry": "B1u (∥ c)", "relative_intensity": 10, "raman_active": false, "kinetic_energy": "O 97%", "motion": "stretches Sb–O"}, {"frequency_cm-1": 632, "symmetry": "Ag", "relative_intensity": null, "raman_active": true, "kinetic_energy": "O 100%", "motion": "stretches Hf–O and Sb–O"}, {"frequency_cm-1": 636, "symmetry": "B3u (∥ a)", "relative_intensity": 94, "raman_active": false, "kinetic_energy": "O 93%", "motion": "stretches Sb–O"}, {"frequency_cm-1": 651, "symmetry": "Ag", "relative_intensity": null, "raman_active": true, "kinetic_energy": "O 98%", "motion": "stretches Sb–O"}, {"frequency_cm-1": 680, "symmetry": "B2g", "relative_intensity": null, "raman_active": true, "kinetic_energy": "O 94%", "motion": "stretches Sb–O and Hf–O"}, {"frequency_cm-1": 695, "symmetry": "B1u (∥ c)", "relative_intensity": 4, "raman_active": false, "kinetic_energy": "O 98%", "motion": "stretches Sb–O"}, {"frequency_cm-1": 792, "symmetry": "Ag", "relative_intensity": null, "raman_active": true, "kinetic_energy": "O 100%", "motion": "stretches Sb–O and Hf–O"}]}, "ground_state": {"method": "r²SCAN+U", "program": "dft", "energy_above_hull_meV_per_atom": 29, "magnetic_order": "antiferromagnetic"}, "notes_on_the_results": {"notes": ["The second strongest line, at 636 cm⁻¹, is 94% as strong as the strongest, so a small error could make them change places.", "The Born charges, as means over directions and each element's atoms, are 2.48 for Mn, 5.54 for Hf, 4.91 for Sb and −2.23 for O. A line's dipole needn't follow from the mean Born charges, since their principal values run from 3.80 to 5.66 for Sb and from −3.73 to −1.27 for O."]}, "run_times": {"this_property": ["r²SCAN+U finite-difference Γ-point phonons with their ground state (24 atoms, 80 k-points, spin-polarised): 9.9 min on 16 vCPUs (AMD EPYC).", "r²SCAN+U single point with Berry-phase polarisation, 22 runs (24 atoms, 200 k-points, spin-polarised): 17 s to 2.4 min each on 16 vCPUs, summing to 21 min.", "HSE06 single point (24 atoms, 30 k-points, spin-polarised): 67 s on 16 vCPUs (Intel Xeon).", "HSE06 DFPT permittivity and Born charges with their ground state (24 atoms, 30 k-points, further k-points of its own for the field's response, spin-polarised): 15 min on 32 vCPUs (Intel Xeon).", "Together these used 16 vCPU-hours."]}}